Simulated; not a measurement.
{"formula": "AuAlTe2", "space_group": "Ibam", "property": "point defect", "of": {"defect": "Mg on Al's site"}, "method": {"name": "HSE06 supercell at one k-point, with the atoms held where r²SCAN+rVV10 left them after a search in PBEsol, and corrected for its size", "program": "VASP 6.6.1, with our DFT code for the band gap and the permittivities, and pydefect 0.10.1 for the correction"}, "notes": ["Charges from +1 to −1 were calculated, in a supercell of 48 atoms whose images lie 11.9 Å apart. There, at one mean-value k-point, away from Γ, VASP relaxed eight defect structures with PBEsol, and then, with r²SCAN+rVV10, the best at each charge that the defect held. A relaxation stops, often at its first step in the second functional, once it is predicted to gain under 4 meV more in the first or 8 meV in the second, and that gain is counted. One that runs out of steps may have up to 50 meV left. The size correction (after Kumagai and Oba) uses a static permittivity of 7.5 to 11.1 by axis.", "Only the nearest neighbours are listed, so longer bonds may be left out.", "A shallow level's depth isn't the hybrid's own, since the model takes its mass and permittivity from the study in r²SCAN.", "The remaining notes are on the crystal's structure and ground state.", "Without spin–orbit coupling, a narrow gap in r²SCAN+rVV10 of a compound of Sb, Te, Hg or Tl can be too wide as well as too narrow."], "caution": "Some of these results are doubtful; see the notes after them.", "structure": {"cell": {"a": 7.119, "b": 9.928, "c": 6.623}, "sites": [["Au", "4c", 0, 0, 0], ["Al", "4b", 0.5, 0, 0.25], ["Te", "8j", 0.2004, 0.3496, 0]], "relaxed_in": "r²SCAN+rVV10", "starting_structure": "a calculated one from the Open Quantum Materials Database"}, "values": {"host_band_gap_eV": 1.4, "stable_charges": [0, -1], "transition_levels": [{"charges": "0/-1", "above_valence_band_eV": 0.05, "below_conduction_band_eV": 1.35, "kind": "shallow acceptor"}]}, "ground_state": {"method": "r²SCAN+rVV10", "program": "our DFT code", "energy_above_hull_meV_per_atom": 7, "magnetic_order": "none"}, "notes_on_the_results": {"notes": ["VASP then ran HSE06 on two of the defect's structures and on the perfect cell, with the atoms held. Those are the states that were stable in r²SCAN or might become so, and the hybrid hasn't tested any other charge. The valence-band top is the perfect cell's highest level, moved by r²SCAN's step from its k-point to the true top, and the gap of 1.4 eV is HSE06's by our DFT code. These values leave out spin–orbit coupling, which narrows the ground state's gap by 0.08 eV.", "As the Fermi level rises through the gap, the defect's charge goes from 0 to −1. (0/−1) is shallow: no deeper state of its hole was found, and a hydrogen-like model with a calculated band mass of 0.36 free-electron masses binds it by roughly 0.054 eV. No positive state was found to be stable in the gap.", "Counting from the valence-band top, the study from r²SCAN+rVV10's energies, in the same gap, has (0/−1) shallow, about 0.054 eV from the valence-band top by a hydrogen-like model.", "At a charge of −1, it has 4 Te at 2.79 Å and 2 Al at 3.28 Å, where Al had 4 Te at 2.65 Å and 2 Al at 3.31 Å.", "In HSE06 some of the charge is in a band at a charge of 0, so that state is left out.", "These further numbers aren't settled. A state at a charge of 0 isn't counted, since some of the charge is in a band. If it is counted, then by HSE06's own states, at 0 and −1, (0/−1) lies 0.26 eV inside the valence band. The energy of so spread a hole depends on the cell. At its one k-point, the perfect crystal's highest filled level lies 0.53 eV below the valence-band top, and the hole gains up to 0.09 eV by exchange with itself.", "The remaining notes are on the crystal's structure and ground state.", "Learned potentials relaxed some other structures of this formula and put them higher, and DFT didn't calculate them, so one may still be lower."], "on_the_method": {"known_error": "Only two deep acceptors' levels were checked, which were 0.06 and 0.13 eV deeper than measured."}}, "run_times": {"this_property": ["Our DFT code, r²SCAN single point, 2 runs (8 atoms): 8 s (48 k-points) and 13 s (192 k-points) on 4 vCPUs (AMD EPYC).", "Our DFT code, r²SCAN single point with band energies, 2 runs (8 atoms, 48 k-points): 8 s (bands at 4 k-points) and 14 s (bands at 70 k-points) on 4 vCPUs (AMD EPYC).", "Our DFT code, HSE06 single point (8 atoms, 4×4×4 k-mesh): 38 s on 16 vCPUs (AMD EPYC).", "Our DFT code, r²SCAN single point with band energies (8 atoms, 75 k-points, bands at 4 k-points): 8 s on 4 vCPUs (AMD EPYC).", "Our DFT code, r²SCAN DFPT Γ-point phonons, permittivity and Born charges with their ground state (8 atoms, 5×5×5 k-mesh, 7×7×7 k-mesh for the density and further k-points of its own for the field's response): 79 s on 16 vCPUs (AMD EPYC).", "pydefect, finite-size charge corrections, 11 runs: 2 to 4 s each on 4 vCPUs, summing to 29 s.", "Its runs, timed or not, include those on the perfect crystal, and the semilocal search for the defect's structures."]}}